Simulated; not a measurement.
{"formula": "HfTi3Ni2", "space_group": "Cmcm", "property": "relaxed structure and formation energy", "method": {"name": "r²SCAN", "program": "dft", "known_error": "On alloys and other crystals with few anions or none in our tests, it missed measured formation enthalpies by 0.05 eV per atom and volumes by 1.5% on average. Its competing phases and elements may have used any of our builds. Put on one zero, their energies agreed within 0.13 meV per atom in nine of ten, but about one magnetic run in fifty ended in another state."}, "notes": ["A learned potential took the relaxation's first steps, and DFT finished it. No distortion of lower symmetry was looked for, except any that an order of spins or orbitals brings, so the crystal may be unstable against one.", "The values with spin–orbit coupling rest on a further run, with no atom moved and the spins started along c. All the others leave it out.", "The hull is built from a list of measured and predicted phases of these elements, in the same method. Most of those were relaxed by a learned potential and then loosely by DFT, which in a few left the potential's cell as it was.", "In our tests the cohesive energies of 22 transition metals missed by 0.4 eV per atom on average, and a compound carries its elements' errors in proportion.", "The states at the Fermi level are averaged over about 0.1 eV.", "A label such as Ti1 counts that element's sites, in the structure's order.", "The formation energy is relative to hcp Hf, ω-Ti (lower in r²SCAN than its usual form) and ferromagnetic fcc Ni.", "Our list of phases has no other structure of this formula, so none was compared."], "caution": "Some of these results are doubtful; see the notes after them.", "values": {"formation_energy_eV_per_atom": -0.271, "energy_above_hull_meV_per_atom": 35, "cohesive_energy_eV_per_atom": 5.22, "band_gap_eV": 0.0, "states_at_fermi_level_per_eV_per_atom": 0.88, "unenhanced_sommerfeld_coefficient_mJ_per_K2_per_mol_of_atoms": 2.07, "density_g_per_cm3": 7.84, "volume_Å3_per_atom": 15.5, "magnetic_order": "ferrimagnetic", "kind_of_order_is_decided_in_this_method": true, "net_moment_μB_per_formula_unit": 0.54, "formation_energy_with_spin_orbit_eV_per_atom": -0.274, "band_gap_with_spin_orbit_eV": 0.0, "states_at_fermi_level_with_spin_orbit_per_eV_per_atom": 0.89, "dimensions_of_bonding": 3, "is_polar": false, "nearest_neighbours_Å": {"Ni–Ni": 2.49, "Ti–Ni": 2.55, "Hf–Ni": 2.75}, "neighbours": {"Hf": "4 Ni at 2.75 Å, 9 Ti (1 at 2.76 and 8 at 3.12 to 3.40 Å) and 2 Hf at 2.93 Å", "Ti1": "4 Ni at 2.60 Å, 10 Ti at 2.75 to 3.45 Å and 1 Hf at 2.76 Å", "Ti2": "4 Ni (2 at 2.55 and 2 at 2.56 Å), 7 Ti at 2.82 to 3.45 Å and 4 Hf (2 at 3.12, 1 at 3.13 and 1 at 3.40 Å)", "Ni": "2 Ni at 2.49 Å, 6 Ti (2 at 2.55, 2 at 2.56 and 2 at 2.60 Å) and 2 Hf at 2.75 Å"}, "lowest_mixture_of_other_formulas": [{"formula": "Ti2Ni", "space_group": "Fd-3m", "share_of_atoms": 0.5, "formation_energy_eV_per_atom": -0.28, "structure_is_from": "the Materials Project"}, {"formula": "HfNi", "space_group": "Cmcm", "share_of_atoms": 0.333, "formation_energy_eV_per_atom": -0.5, "structure_is_from": "the Materials Project"}, {"formula": "Ti", "share_of_atoms": 0.167}], "energy_above_that_mixture_meV_per_atom": 35}, "structure": {"cell": {"a": 9.079, "b": 8.226, "c": 4.982}, "sites": [["Hf", "4c", 0, 0.0937, 0.25], ["Ti", "4c", 0, 0.4298, 0.25], ["Ti", "8g", 0.1551, 0.7539, 0.25], ["Ni", "8e", 0.2566, 0, 0]], "relaxed_in": "r²SCAN", "before_relaxation": {"source": "a calculated one from the Alexandria database", "space_group": "Cmcm", "cell": {"a": 9.051, "b": 8.348, "c": 4.983}, "sites": [["Hf", "4c", 0, 0.0953, 0.25], ["Ti", "4c", 0, 0.4287, 0.25], ["Ti", "8g", 0.1551, 0.754, 0.25], ["Ni", "8e", 0.2562, 0, 0]]}}, "notes_on_the_results": {"notes": ["DFT often gives a metal weak moments that the real one lacks, so this one's may not be real."]}, "run_times": {"relaxation_and_ground_state": ["The learned potential PET-OMat, first guess at the structure, which DFT may not use (12 atoms): 14 s on 4 vCPUs (AMD EPYC).", "r²SCAN single point, 8 runs (12 atoms): from 17 s (180 k-points, light settings) to 73 s (180 k-points, spin-polarised, light settings) on 4 vCPUs (Intel Xeon), summing to 5.9 min.", "r²SCAN single point, 8 runs (spin-polarised): from 22 s (12 atoms, 180 k-points, light settings) to 58 s (24 atoms, 96 k-points, light settings) on 16 vCPUs (Intel Xeon), summing to 5.8 min.", "r²SCAN relaxation (12 atoms, 200 k-points, spin-polarised, 6 steps): 39 s on 16 vCPUs (Intel Xeon).", "r²SCAN single point, 2 runs (12 atoms, 180 k-points, spin-polarised, light settings): 6.6 to 7.1 min each on 4 vCPUs (Intel Xeon).", "r²SCAN single point, 8 runs (spin-polarised, light settings): from 1.7 min (24 atoms, 90 k-points) to 6.0 min (12 atoms, 180 k-points) on 16 vCPUs (Intel Xeon), summing to 24 min.", "r²SCAN single point with band energies (12 atoms, 500 k-points, bands at 222 k-points, spin-polarised): 64 s on 16 vCPUs (Intel Xeon).", "r²SCAN single point with density of states (12 atoms, 108 k-points, 864-point k-mesh for the density of states, spin-polarised): 16 s on 16 vCPUs (AMD EPYC).", "r²SCAN+SOC single point with density of states (12 atoms, 108 k-points, 864-point k-mesh for the density of states): 2.5 min on 16 vCPUs (Intel Xeon).", "Together these used 10 vCPU-hours."]}}